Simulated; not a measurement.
{"formula": "C6H4N2S4", "space_group": "P2_1/c", "property": "spin–orbit splittings at the band edges", "method": {"name": "r²SCAN with spin–orbit coupling", "program": "dft", "known_error": "In our tests on 11 semiconductors with no atom heavier than tellurium, r²SCAN's split-off energies were typically 5% under the measured ones (in Carrier and Wei, arXiv:cond-mat/0403409), while its gaps are usually too narrow, and its spin splittings have had only one test against measurement (Sakano et al., arXiv:1205.3005)."}, "notes": ["The bands, and so the gap, were made self-consistent with spin–orbit coupling, with no atom moved.", "The crystal has an inversion, which with time reversal keeps every level twofold, so no band's spins are split.", "Coordinates of k are in the reciprocal axes of the conventional cell.", "The remaining notes are on the crystal's structure and ground state.", "In a crystal of molecules, the gap in r²SCAN+rVV10 was typically 35 to 45% narrower than by G₀W₀ in our tests."], "structure": {"cell": {"a": 3.868, "b": 10.081, "c": 11.171, "beta": 101.03}, "sites": [["C", "4e", 0.0755, 0.1254, 0.138], ["C", "4e", 0.1268, 0.1242, 0.5991], ["C", "4e", 0.2851, 0.1723, 0.2385], ["H", "4e", 0.0056, 0.5228, 0.3748], ["H", "4e", 0.4048, 0.1146, 0.3175], ["N", "4e", 0.1051, 0.0048, 0.5568], ["S", "4e", 0.0845, 0.737, 0.4779], ["S", "4e", 0.3768, 0.1595, 0.7426]], "relaxed_in": "r²SCAN+rVV10", "starting_structure": "a measured one from the Crystallography Open Database"}, "values": {"r²SCAN_gap_without_the_coupling_eV": 2.22, "r²SCAN_gap_with_the_coupling_eV": 2.21, "valence_top_at": "near k = (0.04, 0, −0.29)", "conduction_bottom_at": "near k = (0.12, 0, 0.38)", "valence_spin_splitting_meV": 0, "valence_spin_splitting_coefficient_α_eV_Å": 0, "conduction_spin_splitting_meV": 0, "conduction_spin_splitting_coefficient_α_eV_Å": 0}, "ground_state": {"method": "r²SCAN+rVV10", "program": "dft", "energy_above_hull_meV_per_atom": 351, "magnetic_order": "none"}, "notes_on_the_results": {"notes": ["Without the coupling, neither edge is a threefold level that lies clear of the other bands, so no split-off energy is given."]}, "run_times": {"this_property": ["r²SCAN single point (32 atoms, 24 k-points): 12 s on 4 vCPUs (AMD EPYC).", "r²SCAN single point (32 atoms, 96 k-points): 7 s on 16 vCPUs (AMD EPYC).", "r²SCAN single point with band energies, 3 runs (32 atoms, 24 k-points): from 6 s (bands at 11 k-points) to 12 s (bands at 68 k-points) on 16 vCPUs (AMD EPYC), summing to 25 s.", "r²SCAN+SOC single point with band energies (32 atoms, 24 k-points, with a search for the band edges over many further k-points): 14 s on 16 vCPUs (AMD EPYC).", "Together these used 13 vCPU-minutes."]}}